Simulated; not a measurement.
{"formula": "RbTl2TaSe4", "space_group": "I-42m", "property": "relaxed structure and formation energy", "method": {"name": "r²SCAN+rVV10", "program": "our DFT code"}, "notes": ["A learned potential took the relaxation's first steps, and DFT finished it. No distortion of lower symmetry was looked for, except any that an order of spins or orbitals brings, so the crystal may be unstable against one.", "The values with spin–orbit coupling rest on a further run, with no atom moved. All the others leave it out. In our tests on six compounds, our DFT code and VASP differed by 0.01 eV per atom on average in the coupling's effect on the formation energy.", "The hull is built from a list of measured and predicted phases of these elements, in the same method. Most of those were relaxed by a learned potential and then loosely by DFT, which in a few left the potential's cell as it was.", "In our tests the cohesive energies of 22 transition metals missed by 0.4 eV per atom on average, and a compound carries its elements' errors in proportion.", "Without spin–orbit coupling, which lowers free atoms of Tl, Pb, Bi and Po, the cohesive energy is too high.", "The formation energy is relative to bcc Rb, hcp Tl, bcc Ta and trigonal Se.", "Our list of phases has no other structure of this formula, so none was compared.", "The gap in r²SCAN+rVV10 is typically 20 to 30% too narrow, by our tests.", "With spin–orbit coupling a gap in r²SCAN+rVV10 is usually too narrow, so it needn't be nearer the real one than the gap without."], "values": {"formation_energy_eV_per_atom": -0.895, "energy_above_hull_meV_per_atom": 6, "cohesive_energy_eV_per_atom": 3.98, "band_gap_eV": 2.47, "gap_is_direct": false, "least_direct_gap_eV": 2.54, "density_g_per_cm3": 6.48, "volume_Å3_per_atom": 31.77, "magnetic_order": "none", "formation_energy_with_spin_orbit_eV_per_atom": -0.861, "band_gap_with_spin_orbit_eV": 2.24, "least_direct_gap_with_spin_orbit_eV": 2.36, "dimensions_of_bonding": 3, "is_polar": false, "nearest_neighbours_Å": {"Ta–Se": 2.4, "Tl–Se": 3.18, "Rb–Se": 3.42}, "neighbours": {"Rb": "8 Se (4 at 3.42 and 4 at 3.80 Å) and 4 Tl at 3.93 Å [RbSe₈ triangular dodecahedron]", "Tl": "4 Se at 3.18 Å, 2 Rb at 3.93 Å and 2 Ta at 3.93 Å", "Ta": "4 Se at 2.40 Å [TaSe₄ tetrahedron]", "Se": "1 Ta at 2.40 Å, 2 Tl at 3.18 Å and 2 Rb at 3.42 and 3.80 Å"}, "lowest_mixture_of_other_formulas": [{"formula": "Tl3TaSe4", "space_group": "I-43m", "share_of_atoms": 0.667, "formation_energy_eV_per_atom": -0.677, "structure_is_from": "the Materials Project"}, {"formula": "Rb3TaSe4", "space_group": "Pnma", "share_of_atoms": 0.333, "formation_energy_eV_per_atom": -1.35, "structure_is_by_analogy": true}], "energy_above_that_mixture_meV_per_atom": 6}, "structure": {"cell": {"a": 7.869, "c": 8.208}, "sites": [["Rb", "2a", 0, 0, 0], ["Tl", "4c", 0, 0.5, 0], ["Ta", "2b", 0, 0, 0.5], ["Se", "8i", 0.1799, 0.1799, 0.3381]], "relaxed_in": "r²SCAN+rVV10", "before_relaxation": {"source": "a calculated one from the Open Quantum Materials Database", "space_group": "I-42m", "cell": {"a": 7.95, "c": 8.244}, "sites": [["Rb", "2a", 0, 0, 0], ["Tl", "4c", 0, 0.5, 0], ["Ta", "2b", 0, 0, 0.5], ["Se", "8i", 0.18, 0.18, 0.339]]}}, "notes_on_the_results": {"notes": ["Through its 4 Se, Tl shares edges with 2 Ta, and corners with 4 Tl (Tl–Se–Tl 122°). Through its 4 Se, Ta shares edges with 4 Tl. That count leaves out Rb.", "The relaxed crystal is itself among the listed phases, one from OQMD.", "No moments survive from a start with parallel spins.", "The band gap is indirect, from the zone-boundary point k = (0.5, 0.5, 0) to a point near k = (0, 0, 0.75). The least direct gap lies at the zone-boundary point k = (0.5, 0.5, 0). Here k is in the reciprocal axes of the conventional cell."], "on_the_method": {"known_error": "On compounds with a large volume per atom in our tests, it missed measured formation enthalpies by 0.06 eV per atom and volumes by 1.7% on average. Its competing phases and elements may have used any of our builds. Put on one zero, their energies agreed within 0.13 meV per atom in nine of ten, but about one magnetic run in fifty ended in another state."}}, "run_times": {"relaxation_and_ground_state": ["The learned potential PET-MAD, first guess at the structure, which DFT may not use (8 atoms): 14 s on 4 vCPUs (AMD EPYC).", "Our DFT code, r²SCAN+rVV10 single point, 3 runs (8 atoms): from 9 s (3×3×3 k-mesh) to 22 s (32 k-points, spin-polarised) on 4 vCPUs (Intel Xeon), summing to 50 s.", "Our DFT code, r²SCAN+rVV10 relaxation (8 atoms, 32 k-points, 5 steps): 18 s on 4 vCPUs (Intel Xeon).", "Our DFT code, r²SCAN+rVV10 single point with band energies, 2 runs (8 atoms, 32 k-points): 13 s (bands at 10 k-points) and 22 s (bands at 35 k-points) on 4 vCPUs (Intel Xeon).", "Our DFT code, r²SCAN+rVV10+SOC single point with band energies, 2 runs (8 atoms, 3×3×3 k-mesh): 8 s (bands at 8 k-points) and 9 s (with a search for the band edges over many further k-points) on 16 vCPUs (AMD EPYC).", "Together these used 12 vCPU-minutes."]}}